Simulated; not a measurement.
{"formula": "ZrCo5Ga7", "space_group": "Imm2", "property": "plasma frequency and Fermi velocity", "method": {"name": "r²SCAN", "program": "The DFT code and BoltzTraP2 26.3.1", "known_error": "In our tests on 28 metals, its plasma frequencies missed the measured ones by 13% in the median and were mostly too high, most of all in the magnets Fe and FeSn, at 1.7 and 2.6 times the measured."}, "notes": ["BoltzTraP2 interpolated the bands from 200 irreducible k-points. The sums over the Fermi surface are at 300 K, without spin–orbit coupling. The plasma frequency is Drude's, unscreened. All electrons are taken to have one mean free path λ, which isn't calculated. Correlations that make electrons heavier are left out.", "These are the figures of the magnetic order that is given, and can change much with that order.", "The remaining notes are on the crystal's structure and ground state.", "r²SCAN puts the magnetic metals Cr, Fe and Co too low in energy beside many of their compounds, so one that has been made can seem unstable, most of all where that element is among its competing phases.", "r²SCAN can give a metal moments that are too large, or that the real one lacks, and can choose the wrong order."], "values": {"plasma_frequency_eV": 3.09, "rms_fermi_velocity_1e5_m_per_s": 3.22, "resistivity_times_mean_free_path_1e-16_ohm_m2": 19.3, "lowest_plasma_frequency_eV": 2.73, "highest_plasma_frequency_eV": 3.45, "resistivity_times_mean_free_path_along_best_axis_1e-16_ohm_m2": 14.1, "resistivity_times_mean_free_path_along_worst_axis_1e-16_ohm_m2": 29.8, "spin_polarisation_of_current_percent": 47}, "structure": {"cell": {"a": 4.918, "b": 8.563, "c": 8.37}, "sites": [["Zr", "2a", 0, 0, 0], ["Co", "2b", 0, 0.5, 0.2728], ["Co", "8e", 0.2443, 0.2568, 0.7515], ["Ga", "2a", 0, 0, 0.3509], ["Ga", "2a", 0, 0, 0.6654], ["Ga", "2b", 0, 0.5, 0.7306], ["Ga", "4d", 0, 0.3062, 0.4917], ["Ga", "4d", 0, 0.3423, 0.0156]], "relaxed_in": "r²SCAN", "starting_structure": "a calculated one from the Alexandria database"}, "ground_state": {"method": "r²SCAN", "program": "dft", "energy_above_hull_meV_per_atom": 45, "magnetic_order": "ferromagnetic"}, "notes_on_the_results": {"notes": ["The plasma frequency is 3.45 eV along a, 3.06 along c and 2.73 along b, with a root mean square of 3.09.", "The resistivity times λ is 14.1 × 10⁻¹⁶ Ω m² along a, 19.7 along c and 29.8 along b, with a harmonic mean of 19.3.", "The mean plasma frequency is 2.66 eV for the majority spin and 1.59 eV for the minority spin, which add in squares. In these sums the two spins have 0.17 and 0.31 states per eV and atom, with root-mean-square velocities of 4.71 and 2.04 × 10⁵ m/s. With one relaxation time, the current's spin polarisation is 47%, in favour of the majority spin."]}, "run_times": {"this_property": ["r²SCAN single point with band energies, 3 runs (13 atoms, 500 k-points, spin-polarised): from 27 s (bands at 89 k-points) to 2.5 min (bands at 200 k-points) on 16 vCPUs, summing to 4.7 min.", "BoltzTraP2, band interpolation and Boltzmann transport, 2 runs (13 atoms, 14 bands): 7 s (89 irreducible k-points) and 8 s (200 irreducible k-points) on 4 vCPUs (AMD EPYC).", "Together these used 76 vCPU-minutes."]}}